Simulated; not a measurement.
{"formula": "V12PdGe3", "space_group": "Pmmm", "property": "Bader charges", "method": {"name": "r²SCAN, with Bader's analysis of the density", "program": "our DFT code", "known_error": "In our tests on over 100 crystals, our DFT code's and VASP's mean charges of an element differed by 0.01 e in the median, and by about 0.3 e at most, in perchlorates, where our DFT code's match a calculation with all the electrons."}, "notes": ["Sites are numbered by element in the order of the structure's list, and are given only where an element's atoms differ by 0.05 e or more.", "A Bader charge is not an oxidation state: in a salt it's usually smaller, and in an alloy it also counts how the atoms share the space.", "Our own script averages the atoms' charges, and gives any maximum of the density on a bond between two like atoms of a non-metal or metalloid to those atoms.", "Electrons between the atoms, as in an electride, count as an atom's unless the density has a maximum there."], "caution": "The crystal's structure or ground state is in some doubt; see the notes after the results.", "structure": {"cell": {"a": 4.751, "b": 4.755, "c": 9.487}, "sites": [["V", "2m", 0, 0.2506, 0], ["V", "2n", 0, 0.2496, 0.5], ["V", "2s", 0.5, 0, 0.1202], ["V", "2s", 0.5, 0, 0.3698], ["V", "4x", 0.248, 0.5, 0.2525], ["Pd", "1f", 0.5, 0.5, 0], ["Ge", "1h", 0.5, 0.5, 0.5], ["Ge", "2q", 0, 0, 0.2517]], "relaxed_in": "r²SCAN", "starting_structure": "a calculated one from the Alexandria database"}, "values": {"mean_charges_e": {"V": 0.5, "Pd": -1.82, "Ge": -1.4}, "charges_of_unlike_sites_e": {"V1": 0.53, "V2": 0.5, "V3": 0.54, "V4": 0.45, "V5": 0.5}, "mean_basin_volumes_Å3": {"V": 11.6, "Pd": 19.7, "Ge": 18.3}}, "ground_state": {"method": "r²SCAN", "program": "our DFT code", "energy_above_hull_meV_per_atom": 11, "magnetic_order": "antiferromagnetic", "kind_of_order_is_decided_in_this_method": false}, "notes_on_the_results": {"notes": ["The remaining notes are on the crystal's structure and ground state.", "The magnetic order is undecided, since the lowest states are too close to rank with confidence. DFT often gives a metal weak moments that the real one lacks, so this one's may not be real."]}, "run_times": {"this_property": ["Our DFT code, r²SCAN single point with Bader charges (32 atoms, 224 k-points, spin-polarised): 4.3 min on 16 vCPUs (Intel Xeon)."]}}